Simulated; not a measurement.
{"material": "YScO₃/K₀.₅Na₀.₅TaO₃ on K₀.₅Na₀.₅TaO₃(001)", "family": "junctions of perovskite oxides", "design": {"substrate": "K0.5Na0.5TaO3", "face": "001", "first": "YScO3", "second": "K0.5Na0.5TaO3"}, "junction": "YScO₃/K₀.₅Na₀.₅TaO₃ on K₀.₅Na₀.₅TaO₃(001)", "structure": "perovskite", "substrate": "K₀.₅Na₀.₅TaO₃", "face": "(001)", "method": {"program": "dft", "version": "0.2.0 for most permittivities and relaxations of superlattices", "settings": "PAW at 520 eV. Each layer is relaxed in r²SCAN as a strained bulk crystal. Its band edges are those of a dielectric-dependent hybrid, which is PBE0 with its share of exact exchange set once to the inverse of the layer's electronic permittivity in r²SCAN. r²SCAN adds the shifts from a finer k-mesh and from spin–orbit coupling. The potentials at the atoms of an r²SCAN superlattice line up the two layers, whose middles are held while the interfaces relax, and the barriers are the mean of its two interfaces'."}, "check_against_measurements": {"summary": "The barrier for holes was compared with five measured junctions (Schafranek et al., 2011; Treske et al., 2015; Baniecki et al., 2017; Kim et al., 2019; Hoffmann et al., 2026), which are too few for a verdict. Two of the five are photoemission values that their authors think 0.3 and 0.4 eV too small, and two more junctions were left out since laboratories disagree. Its mean error was 0.58 eV in a value, more than the measured values' mean size of 0.34 eV, and 0.43 eV in a change between two junctions, which beats predicting no change (0.73 eV) only through one of the five. Two barriers calculated as 1.1 eV were measured as 0.16 and 0.30 eV, and one calculated as −0.54 eV as 0.15 eV. HSE06, which hadn't been chosen beforehand, did better on the same five, with 0.37 eV in a value and 0.16 eV in a change. The barrier for electrons did worse than predicting no change, with a mean error of 1.2 eV on six junctions, whose values were derived from valence offsets and gaps, or from tunnelling fits that their authors call underestimates (Kim et al., 2017 and 2019; Cho et al., 2021). Alloys and the gaps are unchecked.", "properties": {"barrier for holes": {"bar": "missed, with too few cases, an error in a change of 0.43 eV, against a bar of 0.35 and 0.73 for predicting no change, and an error in a value of 0.58 eV, against a bar of 0.17", "least_change_taken_as_resolved": "0.75 eV"}}, "failed": {"barrier for electrons": "an error in a change of 0.83 eV, against a bar of 0.13 and 0.27 for predicting no change"}}, "warnings": "An alloy is one small ordered cell, the interfaces are undoped, and the atoms don't vibrate. Whether a layer could be grown, or would relax its strain, separate or take another structure, is untested. Each bulk layer keeps a centre of inversion, so a ferroelectric is calculated unpolarised. The superlattice's free planes can polarise. In five junctions with a titanate, barring their moves in the plane changed the r²SCAN line-up by up to 0.05 eV. Relaxed in the DFT code's r²SCAN, eleven alloys' lattice constants lay from 0.1% below to 0.8% above the interpolated ones, so an alloy's strains can be out by that much. Two B cations in equal amounts are in rock-salt order, whose gap may be far from a random alloy's. The layers share an AO plane at one interface and a BO₂ plane at the other, and the barriers are the mean of the two. Those planes leave no charge even where the cations' valences differ, so any electron gas is left out.", "definitions": "The barrier for electrons is the second layer's conduction edge less the first's, and that for holes is the first's valence edge less the second's. Of the four methods, the last is the result, and the only one that the check against measurements speaks of. The substrate only sets the lattice in the plane. Strain is positive under tension, against a lattice that in an alloy is interpolated linearly between calculated ones.", "barriers_from_the_first_layer_into_the_second_eV": {"r²SCAN": {"electrons": -2.454, "holes": 0.255}, "HSE06": {"electrons": -2.742, "holes": 0.245}, "dielectric-dependent hybrid": {"electrons": -2.78, "holes": 0.129}, "that hybrid with spin–orbit coupling": {"electrons": -2.923, "holes": 0.134}}, "calculated_alignment": "staggered (type II)", "layers": [{"material": "YScO₃", "is_an_ordered_model_of_an_alloy": false, "strains_along_the_cell_vectors_in_the_plane_percent": [-0.13, -0.13], "principal_strains_in_the_plane_percent": [-0.13, -0.13], "strain_along_the_growth_percent": 0.43, "mean_bonds_A": {"Sc–O": 2.099}, "mean_B_O_B_angles_degrees": {"in the plane": 141.4, "across the plane": 137.0}, "electronic_permittivity_r2scan": 4.35, "share_of_exact_exchange": 0.23, "orbitals_of_the_edges_r2scan": {"valence": {"O 2p": 0.987, "Y 4d": 0.008}, "conduction": {"O 2p": 0.058, "Sc 3d": 0.833, "Y 4d": 0.108}}, "gap_eV": {"r²SCAN": 4.934, "HSE06": 6.189, "dielectric-dependent hybrid": 6.74, "that hybrid with spin–orbit coupling": 6.735}, "structure_before_relaxing_A": {"symbols": ["O", "O", "O", "O", "O", "O", "O", "O", "O", "O", "O", "O", "Sc", "Sc", "Sc", "Sc", "Y", "Y", "Y", "Y"], "cell": [[5.567, 0.0, 0.0], [0.0, 5.567, 0.0], [0.0, 0.0, 7.888946]], "positions": [[1.252575, 1.530925, -0.197219], [4.036075, 1.252575, 0.197219], [1.530925, 4.314425, -0.197219], [4.314425, 4.036075, 0.197219], [0.278356, 0.0, 1.972236], [2.505144, 2.7835, 1.972236], [1.252575, 1.530925, 4.141692], [4.036075, 1.252575, 3.747254], [1.530925, 4.314425, 4.141692], [4.314425, 4.036075, 3.747254], [-0.278356, 0.0, 5.916709], [3.061856, 2.7835, 5.916709], [0.0, 0.0, 0.0], [2.7835, 2.7835, 0.0], [0.0, 0.0, 3.944473], [2.7835, 2.7835, 3.944473], [2.7835, 0.0, 1.972236], [0.0, 2.7835, 1.972236], [2.7835, 0.0, 5.916709], [0.0, 2.7835, 5.916709]]}, "structure_after_relaxing_A": {"symbols": ["O", "O", "O", "O", "O", "O", "O", "O", "O", "O", "O", "O", "Sc", "Sc", "Sc", "Sc", "Y", "Y", "Y", "Y"], "cell": [[5.567, 0.0, 0.0], [0.0, 5.567, 0.0], [0.0, 0.0, 7.916825]], "positions": [[1.086662, 1.700275, 7.381293], [3.870162, 1.083225, 0.535532], [1.696838, 4.483775, 7.381293], [4.480338, 3.866725, 0.535532], [0.716712, 0.308836, 1.979206], [2.066788, 3.092336, 1.979206], [1.086662, 1.700275, 4.493945], [3.870162, 1.083225, 3.422881], [1.696838, 4.483775, 4.493945], [4.480338, 3.866725, 3.422881], [4.850288, -0.308836, 5.937619], [3.500212, 2.474664, 5.937619], [0.0, 0.0, 0.0], [2.7835, 2.7835, 0.0], [-0.0, 0.0, 3.958413], [2.7835, 2.7835, 3.958413], [2.876503, -0.310654, 1.979206], [-0.093003, 2.472846, 1.979206], [2.690497, 0.310654, 5.937619], [0.093003, 3.094154, 5.937619]]}}, {"material": "K₀.₅Na₀.₅TaO₃", "is_an_ordered_model_of_an_alloy": true, "strains_along_the_cell_vectors_in_the_plane_percent": [0.0, 0.0], "principal_strains_in_the_plane_percent": [0.0, 0.0], "strain_along_the_growth_percent": 1.03, "mean_bonds_A": {"Ta–O": 1.976}, "mean_B_O_B_angles_degrees": {"in the plane": 176.8, "across the plane": 177.8}, "electronic_permittivity_r2scan": 4.76, "share_of_exact_exchange": 0.21, "orbitals_of_the_edges_r2scan": {"valence": {"O 2p": 1.0}, "conduction": {"Ta 5d": 0.999}}, "gap_eV": {"r²SCAN": 2.736, "HSE06": 3.693, "dielectric-dependent hybrid": 4.089, "that hybrid with spin–orbit coupling": 3.946}, "structure_before_relaxing_A": {"symbols": ["O", "O", "O", "O", "O", "O", "O", "O", "O", "O", "O", "O", "Ta", "Ta", "Ta", "Ta", "K", "Na", "K", "Na"], "cell": [[5.567, 0.0, 0.0], [0.0, 5.567, 0.0], [0.0, 0.0, 7.873]], "positions": [[1.252575, 1.530925, -0.196823], [4.036075, 1.252575, 0.196823], [1.530925, 4.314425, -0.196823], [4.314425, 4.036075, 0.196823], [0.278353, 0.0, 1.96825], [2.505147, 2.7835, 1.96825], [1.252575, 1.530925, 4.133323], [4.036075, 1.252575, 3.739677], [1.530925, 4.314425, 4.133323], [4.314425, 4.036075, 3.739677], [-0.278353, 0.0, 5.90475], [3.061853, 2.7835, 5.90475], [0.0, 0.0, 0.0], [2.7835, 2.7835, 0.0], [0.0, 0.0, 3.9365], [2.7835, 2.7835, 3.9365], [2.7835, 0.0, 1.96825], [0.0, 2.7835, 1.96825], [2.7835, 0.0, 5.90475], [0.0, 2.7835, 5.90475]]}, "structure_after_relaxing_A": {"symbols": ["O", "O", "O", "O", "O", "O", "O", "O", "O", "O", "O", "O", "Ta", "Ta", "Ta", "Ta", "K", "Na", "K", "Na"], "cell": [[5.567, 0.0, 0.0], [0.0, 5.567, 0.0], [0.0, 0.0, 7.953786]], "positions": [[1.34385, 1.43965, 7.916644], [4.151273, 1.36775, -0.00194], [1.415727, 4.19925, 7.955727], [4.22315, 4.12735, 0.037143], [0.020175, 0.032599, 1.988447], [2.753797, 2.760869, 1.988447], [1.34385, 1.43965, 4.014036], [4.151273, 1.36775, 3.978834], [1.415727, 4.19925, 3.974953], [4.22315, 4.12735, 3.93975], [5.546825, -0.032599, 5.96534], [2.813203, 2.806131, 5.96534], [-0.0, 0.0, 0.0], [2.7835, 2.7835, 0.0], [-0.0, 0.0, 3.976893], [2.7835, 2.7835, 3.976893], [2.786238, -0.002711, 1.988447], [0.003369, 2.779999, 1.988447], [2.780762, 0.002711, 5.96534], [-0.003369, 2.787001, 5.96534]]}}], "superlattice": {"thicknesses_A": {"K₀.₅Na₀.₅TaO₃": 21.9, "YScO₃": 25.7}, "atoms_held": [1, 3, 6, 8, 11, 14, 17, 20, 23, 26, 29, 31, 34, 36, 39, 42, 45, 48, 51, 53, 56, 59, 63, 66, 70, 73, 76, 79, 82, 85, 89, 92, 95, 98, 102, 105, 108, 111, 115, 118], "structure_before_relaxing_A": {"symbols": ["O", "O", "O", "O", "O", "O", "O", "O", "O", "O", "O", "O", "O", "O", "O", "O", "O", "O", "O", "O", "O", "O", "O", "O", "O", "O", "O", "O", "O", "O", "O", "O", "O", "Ta", "Ta", "Ta", "Ta", "Ta", "Ta", "Ta", "Ta", "Ta", "Ta", "Ta", "K", "K", "K", "Na", "Na", "Na", "K", "K", "Na", "Na", "Na", "O", "O", "O", "O", "O", "O", "O", "O", "O", "O", "O", "O", "O", "O", "O", "O", "O", "O", "O", "O", "O", "O", "O", "O", "O", "O", "O", "O", "O", "O", "O", "O", "O", "O", "O", "O", "O", "O", "O", "Sc", "Sc", "Sc", "Sc", "Sc", "Sc", "Sc", "Sc", "Sc", "Sc", "Sc", "Sc", "Sc", "Y", "Y", "Y", "Y", "Y", "Y", "Y", "Y", "Y", "Y", "Y", "Y", "Y"], "cell": [[5.567, 0.0, 0.0], [0.0, 5.567, 0.0], [0.0, 0.0, 47.602593]], "positions": [[1.34385, 1.43965, 47.56545], [1.34385, 1.43965, 7.916644], [1.34385, 1.43965, 15.87043], [4.151273, 1.36775, 7.951846], [4.151273, 1.36775, 15.905632], [1.415727, 4.19925, 0.001941], [1.415727, 4.19925, 7.955727], [1.415727, 4.19925, 15.909513], [4.22315, 4.12735, 7.990929], [4.22315, 4.12735, 15.944715], [0.020175, 0.032599, 1.988447], [0.020175, 0.032599, 9.942233], [0.020175, 0.032599, 17.896019], [2.753797, 2.760869, 1.988447], [2.753797, 2.760869, 9.942233], [2.753797, 2.760869, 17.896019], [1.34385, 1.43965, 4.014036], [1.34385, 1.43965, 11.967822], [1.34385, 1.43965, 19.921608], [4.151273, 1.36775, 3.978834], [4.151273, 1.36775, 11.93262], [4.151273, 1.36775, 19.886406], [1.415727, 4.19925, 3.974953], [1.415727, 4.19925, 11.928739], [1.415727, 4.19925, 19.882525], [4.22315, 4.12735, 3.93975], [4.22315, 4.12735, 11.893536], [4.22315, 4.12735, 19.847322], [5.546825, 5.534401, 5.96534], [5.546825, 5.534401, 13.919126], [2.813203, 2.806131, 5.96534], [2.813203, 2.806131, 13.919126], [2.813203, 2.806131, 21.872912], [0.0, 0.0, -0.0], [0.0, 0.0, 7.953786], [0.0, 0.0, 15.907572], [2.7835, 2.7835, 7.953786], [2.7835, 2.7835, 15.907572], [0.0, 0.0, 3.976893], [0.0, 0.0, 11.930679], [0.0, 0.0, 19.884465], [2.7835, 2.7835, 3.976893], [2.7835, 2.7835, 11.930679], [2.7835, 2.7835, 19.884465], [2.786238, 5.564289, 1.988447], [2.786238, 5.564289, 9.942233], [2.786238, 5.564289, 17.896019], [0.003369, 2.779999, 1.988447], [0.003369, 2.779999, 9.942233], [0.003369, 2.779999, 17.896019], [2.780762, 0.002711, 5.96534], [2.780762, 0.002711, 13.919126], [5.563631, 2.787001, 5.96534], [5.563631, 2.787001, 13.919126], [5.563631, 2.787001, 21.872912], [1.086662, 1.700275, 23.316586], [1.086662, 1.700275, 31.233411], [1.086662, 1.700275, 39.150236], [3.870162, 1.083225, 24.38765], [3.870162, 1.083225, 32.304475], [3.870162, 1.083225, 40.2213], [3.870162, 1.083225, 0.535532], [1.696838, 4.483775, 23.316586], [1.696838, 4.483775, 31.233411], [1.696838, 4.483775, 39.150236], [4.480338, 3.866725, 24.38765], [4.480338, 3.866725, 32.304475], [4.480338, 3.866725, 40.2213], [4.480338, 3.866725, 0.535532], [0.716712, 0.308836, 25.831324], [0.716712, 0.308836, 33.748149], [0.716712, 0.308836, 41.664974], [2.066788, 3.092336, 25.831324], [2.066788, 3.092336, 33.748149], [2.066788, 3.092336, 41.664974], [1.086662, 1.700275, 28.346063], [1.086662, 1.700275, 36.262888], [1.086662, 1.700275, 44.179713], [3.870162, 1.083225, 27.274999], [3.870162, 1.083225, 35.191824], [3.870162, 1.083225, 43.108649], [1.696838, 4.483775, 28.346063], [1.696838, 4.483775, 36.262888], [1.696838, 4.483775, 44.179713], [4.480338, 3.866725, 27.274999], [4.480338, 3.866725, 35.191824], [4.480338, 3.866725, 43.108649], [4.850288, 5.258164, 21.872912], [4.850288, 5.258164, 29.789737], [4.850288, 5.258164, 37.706562], [4.850288, 5.258164, 45.623387], [3.500212, 2.474664, 29.789737], [3.500212, 2.474664, 37.706562], [3.500212, 2.474664, 45.623387], [0.0, 0.0, 23.852118], [0.0, 0.0, 31.768943], [0.0, 0.0, 39.685768], [2.7835, 2.7835, 23.852118], [2.7835, 2.7835, 31.768943], [2.7835, 2.7835, 39.685768], [2.7835, 2.7835, -0.0], [0.0, 0.0, 27.810531], [0.0, 0.0, 35.727356], [0.0, 0.0, 43.644181], [2.7835, 2.7835, 27.810531], [2.7835, 2.7835, 35.727356], [2.7835, 2.7835, 43.644181], [2.876503, 5.256346, 25.831324], [2.876503, 5.256346, 33.748149], [2.876503, 5.256346, 41.664974], [5.473997, 2.472846, 25.831324], [5.473997, 2.472846, 33.748149], [5.473997, 2.472846, 41.664974], [2.690497, 0.310654, 21.872912], [2.690497, 0.310654, 29.789737], [2.690497, 0.310654, 37.706562], [2.690497, 0.310654, 45.623387], [0.093003, 3.094154, 29.789737], [0.093003, 3.094154, 37.706562], [0.093003, 3.094154, 45.623387]]}, "structure_after_relaxing_A": {"symbols": ["O", "O", "O", "O", "O", "O", "O", "O", "O", "O", "O", "O", "O", "O", "O", "O", "O", "O", "O", "O", "O", "O", "O", "O", "O", "O", "O", "O", "O", "O", "O", "O", "O", "Ta", "Ta", "Ta", "Ta", "Ta", "Ta", "Ta", "Ta", "Ta", "Ta", "Ta", "K", "K", "K", "Na", "Na", "Na", "K", "K", "Na", "Na", "Na", "O", "O", "O", "O", "O", "O", "O", "O", "O", "O", "O", "O", "O", "O", "O", "O", "O", "O", "O", "O", "O", "O", "O", "O", "O", "O", "O", "O", "O", "O", "O", "O", "O", "O", "O", "O", "O", "O", "O", "Sc", "Sc", "Sc", "Sc", "Sc", "Sc", "Sc", "Sc", "Sc", "Sc", "Sc", "Sc", "Sc", "Y", "Y", "Y", "Y", "Y", "Y", "Y", "Y", "Y", "Y", "Y", "Y", "Y"], "cell": [[5.567, 0.0, 0.0], [0.0, 5.567, 0.0], [0.0, 0.0, 47.602593]], "positions": [[1.144786, 1.495436, 47.086232], [1.34385, 1.43965, 7.916644], [1.350929, 1.425334, 15.806789], [4.151273, 1.36775, 7.951846], [4.165172, 1.393037, 15.966753], [1.616717, 4.407124, -0.527606], [1.415727, 4.19925, 7.955727], [1.388484, 4.179756, 15.864239], [4.22315, 4.12735, 7.990929], [4.197144, 4.143809, 16.002149], [0.160956, 0.113902, 1.956054], [0.020175, 0.032599, 9.942233], [0.162029, 0.06, 17.897211], [2.545155, 2.755085, 2.04051], [2.753797, 2.760869, 9.942233], [2.549839, 2.753683, 17.905728], [1.306867, 1.45355, 4.115095], [1.34385, 1.43965, 11.967822], [1.330699, 1.45745, 20.185703], [4.134111, 1.358138, 3.925743], [4.151273, 1.36775, 11.93262], [4.032394, 1.168318, 19.729915], [1.400214, 4.217188, 4.038625], [1.415727, 4.19925, 11.928739], [1.69498, 4.378614, 20.213422], [4.221899, 4.130889, 3.867808], [4.22315, 4.12735, 11.893536], [4.478284, 3.908003, 19.545742], [5.499592, 5.527337, 5.967813], [5.546825, 5.534401, 13.919126], [2.84421, 2.814437, 5.978632], [2.813203, 2.806131, 13.919126], [3.292609, 2.639746, 21.747108], [-0.059806, -0.028194, 0.030311], [0.0, 0.0, 7.953786], [0.0088, -0.004682, 15.912874], [2.7835, 2.7835, 7.953786], [2.769187, 2.77725, 15.90909], [0.013935, -0.008368, 4.009263], [0.0, 0.0, 11.930679], [-0.003203, 0.037338, 19.907958], [2.78014, 2.766841, 3.943549], [2.7835, 2.7835, 11.930679], [2.900634, 2.872446, 19.886208], [2.776669, 5.512564, 2.048014], [2.786238, 5.564289, 9.942233], [2.789537, 5.553316, 17.848394], [0.053555, 2.734373, 2.156431], [0.003369, 2.779999, 9.942233], [0.046917, 2.753978, 17.746133], [2.781755, 0.00152, 5.974203], [2.780762, 0.002711, 13.919126], [5.56806, 2.785071, 5.991822], [5.563631, 2.787001, 13.919126], [5.639159, 2.970227, 21.891489], [1.244681, 1.609856, 23.271415], [1.086662, 1.700275, 31.233411], [1.090289, 1.700187, 39.150809], [3.942372, 1.097469, 24.191308], [3.870162, 1.083225, 32.304475], [3.886531, 1.093421, 40.236706], [3.893449, 0.957218, 0.045151], [1.893557, 4.593947, 23.424875], [1.696838, 4.483775, 31.233411], [1.697571, 4.481845, 39.146809], [4.494594, 3.910518, 24.409443], [4.480338, 3.866725, 32.304475], [4.478638, 3.875056, 40.225946], [4.682199, 3.768075, 0.213376], [0.744004, 0.313095, 25.805193], [0.716712, 0.308836, 33.748149], [0.738648, 0.309841, 41.660468], [2.077572, 3.095865, 25.808398], [2.066788, 3.092336, 33.748149], [2.065208, 3.090437, 41.657361], [1.120488, 1.682555, 28.345753], [1.086662, 1.700275, 36.262888], [1.107775, 1.676963, 44.206032], [3.915639, 1.115606, 27.164532], [3.870162, 1.083225, 35.191824], [3.891095, 1.068473, 43.131645], [1.687759, 4.462318, 28.359431], [1.696838, 4.483775, 36.262888], [1.729938, 4.482022, 44.166081], [4.497963, 3.87194, 27.265021], [4.480338, 3.866725, 35.191824], [4.495545, 3.860702, 43.106608], [5.042634, 5.361863, 21.753531], [4.849664, 5.265563, 29.776038], [4.850288, 5.258164, 37.706562], [4.95574, 5.25942, 45.622464], [3.510551, 2.466697, 29.775267], [3.500212, 2.474664, 37.706562], [3.459896, 2.528192, 45.585756], [0.117057, -0.033825, 23.833951], [0.0, 0.0, 31.768943], [0.007578, 5.8e-05, 39.680198], [2.767255, 2.813076, 23.847812], [2.7835, 2.7835, 31.768943], [2.784677, 2.784745, 39.682876], [2.87691, 2.802464, 0.014305], [0.017319, 0.003268, 27.782355], [0.0, 0.0, 35.727356], [0.047609, -0.021502, 43.618636], [2.799682, 2.791868, 27.788173], [2.7835, 2.7835, 35.727356], [2.78065, 2.779086, 43.6313], [2.929696, 5.270922, 25.712868], [2.876503, 5.256346, 33.748149], [2.900918, 5.250654, 41.673003], [5.474942, 2.480647, 25.797576], [5.473997, 2.472846, 33.748149], [5.472283, 2.467848, 41.655563], [2.775209, 0.378144, 21.990972], [2.681601, 0.307739, 29.785714], [2.690497, 0.310654, 37.706562], [2.723805, 0.318186, 45.621807], [0.105587, 3.097246, 29.765572], [0.093003, 3.094154, 37.706562], [0.08419, 3.046562, 45.662375]]}}, "run_times": ["r²SCAN relaxation of a strained layer in the DFT code, 4 runs (20 atoms): 34 to 48 s each on 16 vCPUs (AMD EPYC, Intel Xeon).", "r²SCAN bands and permittivity of a strained layer in the DFT code, 2 runs (20 atoms): 63 to 77 s each on 16 vCPUs (AMD EPYC, Intel Xeon).", "r²SCAN, HSE06, dielectric-dependent hybrid and spin–orbit levels of a strained layer in the DFT code, 2 runs (20 atoms): 97 to 129 s each on 16 vCPUs (AMD EPYC, Intel Xeon).", "r²SCAN relaxation of the superlattice (120 atoms): 554 s on 16 vCPUs (Intel Xeon)."]}